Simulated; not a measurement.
{"material": "amorphous SiO₂/largely crystalline HfO₂ with an oxide layer of 75% Sr and 25% Zr", "family": "dipole layers between amorphous silica and largely crystalline hafnia", "design": {"dopant": "Sr", "codopant": "Zr", "share": 25}, "added_cations_1e14_per_cm2": {"Sr": 5.44, "Zr": 1.81}, "method": "Learned potentials made this structure. NEP89 quenched the two films, and PET-MAD relaxed them, and then, with every mass set to 25 u, melted the middle of the stack at 5000 K, held it at 3200 K for 4.5 ps, cooled it to 1400 K in 9 ps and then to 100 K, and relaxed it. r²SCAN at 500 eV (PAW, Γ point, dipole correction) then relaxed it for up to 12 steps, towards 0.12 eV/Å. Atoms tagged 0 stayed where the potentials put them, and those tagged 2 moved as one body. The undoped stacks' and crystalline oxides' values were calculated beforehand in the DFT code, with the same PAW files. A threshold shift is the vacuum step of a blank, which is the same stack with a layer of HfO₂, less this stack's.", "check_against_measurements": "This method missed its check: for six elements, differences between mean shifts were 0.32 V off, where 0.25 was allowed and predicting no change gives 0.44. That supports a large change's direction, and not its size. The other quantities are unchecked. Measured with Sr alone, in other stacks: the most negative of five caps of unknown dose (Kirsch et al., Applied Physics Letters, 2008), whose shifts were 0.25 to 0.6 V in size (Sivasubramani et al., VLSI Symposium 2007). No measured shift was compared for Zr.", "limits": "There is no silicon channel, gate metal or fixed charge, and the layer was put at the interface by hand. The potentials have no explicit long-range electrostatics. PET-MAD's energies favour large dipoles more than r²SCAN's do, so it probably exaggerates differences between layers. The slab's free faces can set its gap. The melt's height is fixed by an assumed volume for each oxide, which the added thickness mostly repeats.", "note": "This is one small glass. Its step scatters from glass to glass by 0.6 to 1.2 V, depending on the layer, so only the mean of many is a prediction. A state's shares are as the DFT code divides it among the atoms, and another division would give other shares.", "zero_of_the_shifts": "The blank only adds HfO₂ to HfO₂, which should shift nothing, yet its vacuum step lies 0.26 ± 0.05 V from that of the stack with no layer, for an unknown cause. So the zero of these shifts is unsure by about that much, and those from the blank were mostly more negative than the measured ones.", "threshold_shift_of_all_cells_V": {"mean": -1.057, "standard_error": 0.075, "cells": 128, "mean_from_the_stack_with_no_layer": -0.793}, "r2SCAN": {"vacuum_step_hafnia_less_silica_eV": 1.119, "slab_gap_eV": 2.907, "highest_filled_state_shares": {"O": 0.95, "Si": 0.0, "Hf": 0.04, "Sr": 0.0, "Zr": 0.01}, "lowest_empty_state_shares": {"O": 0.72, "Si": 0.24, "Hf": 0.0, "Sr": 0.04, "Zr": 0.0}, "threshold_shift_V": -2.779, "largest_force_left_eV_per_angstrom": 0.085, "dopants": {"Sr": {"effective_coordination_number": 4.97, "oxygen_bond_angstrom": 2.527, "share_of_its_oxygens_on_Si": 0.68, "share_of_its_oxygens_on_Hf": 0.43}, "Zr": {"effective_coordination_number": 5.35, "oxygen_bond_angstrom": 2.089, "share_of_its_oxygens_on_Si": 0.2, "share_of_its_oxygens_on_Hf": 0.7}}, "Si_O_Si_bridges": 42, "oxygens_on_one_Si": 12, "O_O_bonds": 0}, "structure_from_the_learned_potentials": {"cell_angstrom": [10.5, 10.5, 29.0], "elements": "O O O O O O Si O O O O Si O Si O O O O O O Si Si O O O Si O O Si Si O O Si O O O Si Si O O O Si O Si O Si O O O O O Si Si Si O O Si Si O Si O Si O Si O O O Si O O O Si O Hf Hf O O Hf O Hf Hf O O Hf O O Hf O O O O O Hf Hf Hf O O O O O O Hf O Hf O O O Hf O Hf O Hf Hf Hf O O Hf O O O O O O Hf O O O O O O O O Hf O O O Hf Hf O O Hf Hf O O Sr Sr O Zr Sr Sr O O O Sr O O O Sr O Zr O O", "tags": "011100101001001010101011100101000010110010110100011001110010010011011101122211221122222221111111222122221222111221111121211112221121122121222111111111111111111111", "positions_angstrom": [[5.513, 0.102, 5.566], [9.757, 0.604, 9.85], [9.969, 5.921, 12.266], [5.998, 7.071, 10.474], [1.048, 9.253, 6.33], [4.401, 6.578, 8.454], [4.342, 3.537, 9.756], [0.268, 1.223, 5.525], [5.632, 0.82, 12.654], [9.171, 1.807, 7.511], [7.974, 6.078, 5.397], [5.105, 1.552, 14.037], [6.774, 4.021, 6.375], [9.333, 6.546, 8.138], [7.464, 2.199, 11.264], [2.059, 8.61, 8.643], [7.628, 6.522, 16.059], [5.366, 3.629, 8.457], [9.523, 6.518, 9.725], [2.837, 3.448, 9.016], [4.982, 7.746, 9.436], [8.251, 4.642, 6.175], [4.623, 4.835, 10.693], [7.293, 4.935, 11.263], [3.737, 2.361, 13.631], [6.03, 10.327, 8.58], [4.247, 4.987, 6.412], [6.295, 0.149, 10.118], [10.263, 1.562, 8.663], [2.162, 8.631, 10.232], [8.074, 7.434, 7.584], [4.642, 2.486, 6.158], [9.298, 1.867, 5.891], [9.106, 3.44, 5.453], [1.142, 2.612, 13.976], [2.879, 0.58, 6.065], [6.107, 1.382, 11.209], [0.19, 6.274, 10.911], [4.71, 0.629, 8.039], [7.489, 8.835, 5.47], [2.013, 7.974, 14.961], [4.408, 0.924, 6.449], [1.4, 7.421, 11.015], [0.243, 1.231, 13.955], [7.22, 0.104, 7.526], [2.442, 3.268, 13.165], [5.75, 8.758, 8.343], [9.016, 5.047, 7.565], [2.831, 7.26, 6.509], [2.065, 3.011, 11.53], [1.508, 9.981, 10.798], [1.318, 0.357, 6.445], [1.547, 7.996, 7.236], [1.579, 3.592, 10.098], [2.703, 4.784, 13.498], [1.118, 5.105, 10.254], [7.268, 7.373, 6.15], [4.265, 6.544, 6.832], [9.552, 9.077, 11.586], [5.257, 3.793, 6.844], [1.049, 0.831, 7.982], [5.898, 5.684, 11.407], [5.643, 7.14, 6.19], [7.098, 10.354, 5.914], [4.846, 2.245, 10.569], [3.791, 8.402, 10.422], [0.276, 7.023, 7.518], [10.406, 10.324, 11.18], [5.563, 6.104, 12.91], [0.219, 2.944, 9.389], [8.124, 0.929, 5.253], [0.942, 9.106, 15.464], [2.096, 9.361, 20.114], [0.371, 1.902, 23.316], [0.372, 7.157, 23.315], [5.624, 3.055, 23.738], [3.989, 5.67, 17.08], [4.268, 2.067, 19.897], [9.125, 8.306, 23.739], [9.122, 9.742, 22.211], [0.217, 9.648, 19.097], [7.613, 5.798, 18.793], [2.116, 8.304, 23.741], [7.371, 7.158, 23.32], [7.371, 0.653, 21.73], [3.871, 0.652, 21.728], [2.122, 4.491, 22.218], [5.622, 8.306, 23.747], [9.122, 5.864, 23.688], [10.204, 7.732, 19.494], [9.221, 4.245, 20.122], [4.657, 7.722, 15.348], [6.938, 7.374, 19.712], [3.108, 7.444, 16.656], [7.453, 0.199, 19.014], [7.096, 8.582, 18.106], [7.375, 3.379, 21.923], [3.872, 5.904, 21.733], [0.375, 5.895, 21.735], [5.828, 9.564, 20.112], [0.373, 3.37, 21.926], [3.871, 7.155, 23.319], [5.619, 0.615, 23.685], [2.12, 9.74, 22.21], [9.291, 9.934, 17.681], [0.371, 8.619, 21.916], [2.124, 5.862, 23.689], [5.623, 4.495, 22.214], [5.018, 7.068, 19.54], [3.935, 8.997, 19.496], [4.674, 0.39, 15.119], [5.621, 9.743, 22.215], [9.125, 4.493, 22.217], [7.337, 3.644, 19.49], [3.586, 3.243, 18.504], [8.96, 9.857, 20.142], [8.032, 2.161, 16.028], [6.155, 1.852, 19.572], [2.12, 3.052, 23.746], [6.915, 0.639, 17.046], [3.872, 3.378, 21.929], [9.984, 6.775, 17.115], [3.852, 0.473, 18.896], [3.796, 5.264, 19.069], [7.364, 3.598, 17.496], [9.12, 0.612, 23.683], [3.872, 8.626, 21.93], [0.371, 0.646, 21.731], [0.998, 1.131, 18.868], [8.484, 4.086, 15.244], [7.37, 5.905, 21.735], [5.464, 4.34, 20.092], [0.593, 6.028, 19.329], [9.122, 3.054, 23.743], [5.62, 5.864, 23.688], [7.325, 8.992, 15.157], [7.372, 1.909, 23.312], [10.306, 2.686, 18.854], [7.371, 8.626, 21.929], [2.12, 0.61, 23.682], [3.87, 1.905, 23.314], [8.771, 5.152, 16.929], [0.128, 4.552, 18.022], [1.397, 9.214, 17.049], [8.733, 3.658, 12.919], [8.471, 7.81, 13.179], [2.374, 6.879, 18.648], [8.701, 8.26, 16.64], [5.699, 5.241, 15.286], [7.841, 3.626, 9.455], [8.553, 1.908, 19.358], [9.964, 8.665, 15.032], [9.748, 2.315, 17.02], [3.261, 6.99, 13.079], [2.089, 4.73, 20.098], [0.084, 0.925, 12.367], [9.242, 1.49, 14.478], [2.559, 1.164, 16.965], [4.168, 8.885, 17.521], [5.707, 9.418, 16.072], [6.261, 2.5, 14.678], [1.142, 0.136, 14.817]]}, "structure_after_r2SCAN": {"cell_angstrom": [10.5, 10.5, 29.0], "elements": "O O O O O O Si O O O O Si O Si O O O O O O Si Si O O O Si O O Si Si O O Si O O O Si Si O O O Si O Si O Si O O O O O Si Si Si O O Si Si O Si O Si O Si O O O Si O O O Si O Hf Hf O O Hf O Hf Hf O O Hf O O Hf O O O O O Hf Hf Hf O O O O O O Hf O Hf O O O Hf O Hf O Hf Hf Hf O O Hf O O O O O O Hf O O O O O O O O Hf O O O Hf Hf O O Hf Hf O O Sr Sr O Zr Sr Sr O O O Sr O O O Sr O Zr O O", "tags": "011100101001001010101011100101000010110010110100011001110010010011011101122211221122222221111111222122221222111221111121211112221121122121222111111111111111111111", "positions_angstrom": [[5.513, 0.102, 5.566], [9.668, 0.587, 9.77], [9.969, 5.901, 12.194], [6.0, 7.103, 10.448], [1.048, 9.253, 6.33], [4.401, 6.578, 8.454], [4.322, 3.542, 9.743], [0.268, 1.223, 5.525], [5.382, 0.724, 12.571], [9.171, 1.807, 7.511], [7.974, 6.078, 5.397], [4.772, 1.438, 13.936], [6.774, 4.021, 6.375], [9.333, 6.546, 8.138], [7.338, 2.192, 11.325], [2.059, 8.61, 8.643], [7.311, 6.547, 15.704], [5.366, 3.629, 8.457], [9.506, 6.607, 9.713], [2.837, 3.448, 9.016], [4.967, 7.764, 9.428], [8.251, 4.642, 6.175], [4.585, 4.856, 10.648], [7.29, 4.927, 11.015], [3.38, 2.197, 13.532], [6.03, 10.327, 8.58], [4.247, 4.987, 6.412], [6.281, 0.164, 10.109], [10.263, 1.562, 8.663], [2.147, 8.662, 10.23], [8.074, 7.434, 7.584], [4.642, 2.486, 6.158], [9.298, 1.867, 5.891], [9.106, 3.44, 5.453], [0.828, 2.704, 13.836], [2.879, 0.58, 6.065], [5.998, 1.36, 11.228], [0.18, 6.318, 10.861], [4.71, 0.629, 8.039], [7.489, 8.835, 5.47], [1.721, 8.018, 14.606], [4.408, 0.924, 6.449], [1.41, 7.435, 10.998], [-0.028, 1.279, 13.788], [7.22, 0.104, 7.526], [2.226, 3.268, 13.117], [5.75, 8.758, 8.343], [9.016, 5.047, 7.565], [2.831, 7.26, 6.509], [1.914, 3.084, 11.476], [1.444, 10.004, 10.746], [1.318, 0.357, 6.445], [1.547, 7.996, 7.236], [1.536, 3.654, 10.031], [2.644, 4.741, 13.488], [1.092, 5.18, 10.094], [7.268, 7.373, 6.15], [4.265, 6.544, 6.832], [9.5, 9.01, 11.437], [5.257, 3.793, 6.844], [1.049, 0.831, 7.982], [5.913, 5.664, 11.301], [5.643, 7.14, 6.19], [7.098, 10.354, 5.914], [4.772, 2.235, 10.539], [3.783, 8.435, 10.405], [0.276, 7.023, 7.518], [10.32, 10.291, 11.096], [5.617, 6.057, 12.808], [0.19, 2.96, 9.348], [8.124, 0.929, 5.253], [0.636, 9.109, 15.152], [1.674, 9.368, 19.724], [-0.057, 1.913, 22.914], [-0.056, 7.168, 22.912], [5.196, 3.066, 23.336], [3.595, 5.631, 16.766], [3.854, 2.069, 19.532], [8.697, 8.317, 23.337], [8.694, 9.753, 21.808], [-0.184, 9.676, 18.731], [7.23, 5.841, 18.398], [1.688, 8.315, 23.338], [6.943, 7.169, 22.917], [6.943, 0.663, 21.328], [3.442, 0.663, 21.326], [1.693, 4.502, 21.816], [5.194, 8.317, 23.345], [8.694, 5.875, 23.286], [9.752, 7.743, 19.027], [8.824, 4.317, 19.726], [4.344, 7.63, 15.076], [6.553, 7.417, 19.323], [2.707, 7.395, 16.349], [7.036, 0.263, 18.699], [6.687, 8.594, 17.66], [6.947, 3.39, 21.521], [3.443, 5.915, 21.33], [-0.054, 5.906, 21.333], [5.434, 9.562, 19.709], [-0.055, 3.38, 21.523], [3.443, 7.166, 22.917], [5.19, 0.625, 23.282], [1.692, 9.75, 21.807], [8.941, 9.974, 17.282], [-0.057, 8.63, 21.514], [1.696, 5.873, 23.287], [5.195, 4.506, 21.811], [4.647, 7.067, 19.179], [3.517, 8.983, 19.14], [4.33, 0.272, 14.972], [5.193, 9.754, 21.813], [8.697, 4.504, 21.814], [6.93, 3.681, 19.108], [3.156, 3.222, 18.138], [8.526, 9.841, 19.749], [7.665, 2.133, 15.746], [5.744, 1.89, 19.197], [1.691, 3.062, 23.344], [6.56, 0.661, 16.744], [3.444, 3.388, 21.526], [9.707, 6.758, 16.629], [3.473, 0.461, 18.546], [3.379, 5.262, 18.734], [6.959, 3.621, 17.123], [8.692, 0.623, 23.281], [3.444, 8.637, 21.528], [-0.057, 0.656, 21.329], [0.608, 1.149, 18.506], [8.102, 4.087, 14.918], [6.942, 5.916, 21.333], [5.048, 4.347, 19.698], [0.162, 6.03, 19.006], [8.694, 3.065, 23.341], [5.192, 5.875, 23.285], [7.018, 9.003, 14.823], [6.944, 1.919, 22.91], [9.938, 2.719, 18.533], [6.942, 8.637, 21.526], [1.692, 0.62, 23.279], [3.442, 1.915, 22.912], [8.441, 5.18, 16.578], [-0.242, 4.578, 17.678], [1.024, 9.153, 16.747], [8.779, 3.738, 12.766], [8.171, 7.761, 12.946], [1.989, 6.877, 18.331], [8.414, 8.274, 16.294], [5.416, 5.07, 15.115], [7.797, 3.413, 9.396], [8.162, 1.958, 19.023], [9.662, 8.718, 14.673], [9.382, 2.363, 16.708], [3.243, 6.957, 12.958], [1.655, 4.695, 19.721], [-0.07, 0.964, 12.199], [8.947, 1.516, 14.205], [2.246, 1.21, 16.639], [3.759, 8.825, 17.19], [5.418, 9.263, 15.848], [5.864, 2.463, 14.53], [0.868, 0.183, 14.616]]}, "run_times": ["melt and quench of 2 cells with the learned potential PET-MAD, 64 runs (162 atoms): 3,407 to 6,170 s each on 4 vCPUs (AMD EPYC).", "r²SCAN relaxation, 128 runs (162 atoms): 111 to 1,262 s each on 16 vCPUs (AMD EPYC, Intel Xeon).", "HSE06 single point, 4 runs (162 atoms): 439 to 702 s each on 16 vCPUs (AMD EPYC)."]}